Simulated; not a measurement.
{"formula": "Ti4CuC2S", "space_group": "P-6m2", "property": "magnetic ground state among collinear orders", "method": {"name": "r²SCAN", "program": "dft", "known_error": "On metals with no moment on V to Ni or in an f shell in our tests, it told rightly whether a magnet has a net moment or is an antiferromagnet in 4 of 7, gave moments to 7 of 18 that have no magnetic order, and made weak magnets' moments several times too large. Its competing phases and elements may have used any of our builds. Put on one zero, their energies agreed within 0.13 meV per atom in nine of ten, but about one magnetic run in fifty ended in another state."}, "notes": ["The moments are spins alone, and a site's is that within a sphere whose radius is about 0.4 of its atom's shortest bond.", "A label such as Ti1 counts that element's sites, in the structure's order."], "caution": "Some of these results are doubtful; see the notes after them.", "values": {"magnetic_order": "ferromagnetic", "kind_of_order_is_decided_in_this_method": false, "net_moment_μB_per_formula_unit": 0.86, "magnetisation_T": 0.099, "site_moments_μB": {"Ti1": 0.04, "Ti2": 0.15, "Cu": 0.08}, "spin_polarisation_at_fermi_level_percent": -17, "list_of_orders": [{"order": "parallel spins", "energy_meV_per_magnetic_atom": 0}, {"order": "no moments", "energy_meV_per_magnetic_atom": 9.6}]}, "structure": {"cell": {"a": 3.125, "c": 12.021}, "sites": [["Ti", "2g", 0, 0, 0.3583], ["Ti", "2h", "1/3", "2/3", 0.1681], ["Cu", "1a", 0, 0, 0], ["C", "2i", "2/3", "1/3", 0.2616], ["S", "1d", "1/3", "2/3", 0.5]], "relaxed_in": "r²SCAN", "starting_structure": "a calculated one from the Open Quantum Materials Database"}, "ground_state": {"method": "r²SCAN", "program": "dft", "energy_above_hull_meV_per_atom": 91}, "notes_on_the_results": {"notes": ["By their coarse meshes of k-points, the list's energies can be several meV off.", "The polarisation is averaged over about 0.1 eV, and is negative since it favours the minority spin.", "The magnetic order is undecided, since a rougher run with opposed spins, which are slight within the atomic spheres, ended near or below parallel spins and wasn't followed up. The values are for the lowest of the other states. DFT often gives a metal weak moments that the real one lacks, so this one's may not be real.", "No state is clearly lower than this one, of those found from ten collinear starts. The list's distances and energies, per magnetic atom, are from rougher runs with fewer k-points, on the structure relaxed from parallel spins. With the two compared states relaxed and with the full k-points, the best other state lies 10.4 meV per magnetic atom higher. One rougher run, whose opposed spins are slight within the atomic spheres, ended 0.2 meV per magnetic atom above parallel spins, and isn't counted among the other states. So parallel spins may lead by less or not at all. The atoms that count as magnetic here are half of the Ti and all of the Cu."]}}